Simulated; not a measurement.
{"formula": "Bi2O3", "space_group": "P6_3mc", "property": "infrared spectrum", "method": {"name": "r²SCAN, from the harmonic vibrations at Γ and the Born charges", "program": "dft", "known_error": "In our tests of r²SCAN on 200 measured infrared and Raman lines of 41 crystals, half of the frequencies were within 1.6% and nine in ten within 7%, soft ones worst, but no intensity was compared with a measurement."}, "notes": ["By symmetry, the optical modes are 10E2, seen in Raman spectra alone; 6A1 + 9E1, seen in both Raman and infrared spectra; and 3A2 + 7B1 + 3B2, seen in neither.", "Only a few kinds of bond are examined in naming a mode's motion, so it may also stretch others.", "The lines are at their harmonic, transverse frequencies, and a negative one is imaginary. Stability away from Γ wasn't calculated. Intensities are areas, averaged over directions and for a mole of the formula as it's written. A relative one has the largest as 100, and is null where symmetry forbids the line. Brackets give the direction of the field that is absorbed. Only the main shares of the kinetic energy are given.", "r²SCAN can greatly overstate the polar distortion of a salt of Pb or Bi, and the frequencies and the static permittivity may then be well off.", "The values leave out spin–orbit coupling.", "The remaining notes are on the crystal's structure and ground state.", "A real form can lie above another if it is made at high pressure or temperature. DFT can also misrank two forms, as r²SCAN puts rutile above anatase, and hcp Co above bcc.", "The gap in r²SCAN is typically 20 to 30% too narrow, by our tests.", "With spin–orbit coupling a gap in r²SCAN is usually too narrow, so it needn't be nearer the real one than the gap without."], "caution": "Some of these results are doubtful; see the notes after them.", "values": {"infrared_active_lines": 15, "strongest_line_cm-1": null, "as_calculated_for_the_unstable_structure": {"strongest_line_cm-1": null, "its_intensity_km_per_mol": null, "total_intensity_km_per_mol": 6059, "highest_polar_longitudinal_frequency_cm-1": 611, "lines": [{"frequency_cm-1": -79, "symmetry": "B2", "relative_intensity": null, "raman_active": false, "kinetic_energy": "Bi 64%, O 36%"}, {"frequency_cm-1": -36, "symmetry": "E1 (⊥ c)", "relative_intensity": 100, "raman_active": true, "kinetic_energy": "Bi 58%, O 42%"}, {"frequency_cm-1": 31, "symmetry": "A2", "relative_intensity": null, "raman_active": false, "kinetic_energy": "Bi 98%"}, {"frequency_cm-1": 39, "symmetry": "E2", "relative_intensity": null, "raman_active": true, "kinetic_energy": "Bi 89%"}, {"frequency_cm-1": 63, "symmetry": "E2", "relative_intensity": null, "raman_active": true, "kinetic_energy": "Bi 97%"}, {"frequency_cm-1": 74, "symmetry": "E2", "relative_intensity": null, "raman_active": true, "kinetic_energy": "Bi 93%"}, {"frequency_cm-1": 76, "symmetry": "B1", "relative_intensity": null, "raman_active": false, "kinetic_energy": "Bi 87%"}, {"frequency_cm-1": 81, "symmetry": "E1 (⊥ c)", "relative_intensity": 0, "raman_active": true, "kinetic_energy": "Bi 96%"}, {"frequency_cm-1": 109, "symmetry": "A1 (∥ c)", "relative_intensity": 29, "raman_active": true, "kinetic_energy": "Bi 83%, O 17%"}, {"frequency_cm-1": 113, "symmetry": "E1 (⊥ c)", "relative_intensity": 28, "raman_active": true, "kinetic_energy": "Bi 87%"}, {"frequency_cm-1": 118, "symmetry": "B1", "relative_intensity": null, "raman_active": false, "kinetic_energy": "Bi 75%, O 25%"}, {"frequency_cm-1": 126, "symmetry": "E2", "relative_intensity": null, "raman_active": true, "kinetic_energy": "Bi 75%, O 25%"}, {"frequency_cm-1": 141, "symmetry": "B1", "relative_intensity": null, "raman_active": false, "kinetic_energy": "Bi 94%"}, {"frequency_cm-1": 149, "symmetry": "A1 (∥ c)", "relative_intensity": 22, "raman_active": true, "kinetic_energy": "Bi 79%, O 21%"}, {"frequency_cm-1": 156, "symmetry": "B2", "relative_intensity": null, "raman_active": false, "kinetic_energy": "O 65%, Bi 35%"}, {"frequency_cm-1": 160, "symmetry": "E1 (⊥ c)", "relative_intensity": 85, "raman_active": true, "kinetic_energy": "O 58%, Bi 42%"}, {"frequency_cm-1": 186, "symmetry": "E2", "relative_intensity": null, "raman_active": true, "kinetic_energy": "O 95%"}, {"frequency_cm-1": 194, "symmetry": "A2", "relative_intensity": null, "raman_active": false, "kinetic_energy": "O 99%", "motion": "stretches Bi–O"}, {"frequency_cm-1": 201, "symmetry": "E1 (⊥ c)", "relative_intensity": 4, "raman_active": true, "kinetic_energy": "O 81%, Bi 19%"}, {"frequency_cm-1": 208, "symmetry": "E2", "relative_intensity": null, "raman_active": true, "kinetic_energy": "O 82%, Bi 18%", "motion": "stretches Bi–O"}, {"frequency_cm-1": 214, "symmetry": "A1 (∥ c)", "relative_intensity": 76, "raman_active": true, "kinetic_energy": "O 61%, Bi 39%"}, {"frequency_cm-1": 228, "symmetry": "B1", "relative_intensity": null, "raman_active": false, "kinetic_energy": "O 63%, Bi 37%"}, {"frequency_cm-1": 262, "symmetry": "E2", "relative_intensity": null, "raman_active": true, "kinetic_energy": "O 86%"}, {"frequency_cm-1": 266, "symmetry": "E1 (⊥ c)", "relative_intensity": 33, "raman_active": true, "kinetic_energy": "O 99%", "motion": "stretches Bi–O"}, {"frequency_cm-1": 315, "symmetry": "A1 (∥ c)", "relative_intensity": 0, "raman_active": true, "kinetic_energy": "O 96%", "motion": "stretches Bi–O"}, {"frequency_cm-1": 327, "symmetry": "E2", "relative_intensity": null, "raman_active": true, "kinetic_energy": "O 99%", "motion": "stretches Bi–O"}, {"frequency_cm-1": 338, "symmetry": "B1", "relative_intensity": null, "raman_active": false, "kinetic_energy": "O 99%"}, {"frequency_cm-1": 347, "symmetry": "E1 (⊥ c)", "relative_intensity": 9, "raman_active": true, "kinetic_energy": "O 98%", "motion": "stretches Bi–O"}, {"frequency_cm-1": 389, "symmetry": "A1 (∥ c)", "relative_intensity": 12, "raman_active": true, "kinetic_energy": "O 99%"}, {"frequency_cm-1": 442, "symmetry": "B1", "relative_intensity": null, "raman_active": false, "kinetic_energy": "O 99%", "motion": "stretches Bi–O"}, {"frequency_cm-1": 443, "symmetry": "E1 (⊥ c)", "relative_intensity": 70, "raman_active": true, "kinetic_energy": "O 97%", "motion": "stretches Bi–O"}, {"frequency_cm-1": 448, "symmetry": "E2", "relative_intensity": null, "raman_active": true, "kinetic_energy": "O 96%", "motion": "stretches Bi–O"}, {"frequency_cm-1": 449, "symmetry": "B2", "relative_intensity": null, "raman_active": false, "kinetic_energy": "O 100%", "motion": "stretches Bi–O"}, {"frequency_cm-1": 474, "symmetry": "A2", "relative_intensity": null, "raman_active": false, "kinetic_energy": "O 99%", "motion": "stretches Bi–O"}, {"frequency_cm-1": 495, "symmetry": "A1 (∥ c)", "relative_intensity": 20, "raman_active": true, "kinetic_energy": "O 96%", "motion": "stretches Bi–O"}, {"frequency_cm-1": 529, "symmetry": "E2", "relative_intensity": null, "raman_active": true, "kinetic_energy": "O 97%", "motion": "stretches Bi–O"}, {"frequency_cm-1": 546, "symmetry": "E1 (⊥ c)", "relative_intensity": 62, "raman_active": true, "kinetic_energy": "O 98%", "motion": "stretches Bi–O"}, {"frequency_cm-1": 547, "symmetry": "B1", "relative_intensity": null, "raman_active": false, "kinetic_energy": "O 96%", "motion": "stretches Bi–O"}]}}, "structure": {"cell": {"a": 7.692, "c": 5.952}, "sites": [["Bi", "2b", "1/3", "2/3", 0], ["Bi", "6c", 0.1748, 0.8252, 0.504], ["O", "6c", 0.1267, 0.8733, 0.1125], ["O", "6c", 0.4608, 0.5392, 0.7832]], "relaxed_in": "r²SCAN", "starting_structure": "a calculated one from the Materials Project"}, "ground_state": {"method": "r²SCAN", "program": "dft", "energy_above_hull_meV_per_atom": 52, "magnetic_order": "none"}, "notes_on_the_results": {"notes": ["The mode at 36i cm⁻¹ would give the strongest line if its frequency were real. The second strongest line, at 160 cm⁻¹, is 85% as strong as the strongest, so a small error could make them change places. No line or strength counts as a value, since the structure is unstable.", "The Born charges, as means over directions and each element's atoms, are 4.60 for Bi and −3.06 for O. A line's dipole needn't follow from the mean Born charges, since their principal values run from 3.31 to 5.66 for Bi and from −4.33 to −1.82 for O.", "An imaginary frequency means that in r²SCAN the crystal would distort along that vibration. Moving the atoms along the vibration at 79i cm⁻¹ would lower the space group to P31c.", "The remaining notes are on the crystal's structure and ground state.", "The crystal lies 52 meV per atom above another structure of this formula, a measured one (COD 1526458) in space group P2_1/c."]}, "run_times": {"this_property": ["r²SCAN DFPT Γ-point phonons, permittivity and Born charges with their ground state (20 atoms, 80 k-points, further k-points of its own for the field's response): 87 s on 16 vCPUs (AMD EPYC)."]}}